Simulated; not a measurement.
{"series": "Responses to fields and strains: HfO2 with 16 Zr on cation sites, in a cell of 32 formula units, stress-free", "what_changes": "the dopants' arrangement", "about": "These values are gathered from the members' own records, and the series may have further members that aren't given here. A pair of members is compared in the methods that have both. The methods disagree on it if two put it in opposite orders, each by more than any stated margin, and it's otherwise too close to tell if one is within that margin. Signs are counted likewise. A percentage is null where the mean size is within the margin. Agreement between methods doesn't show that they're right.", "quantities": [{"quantity": "the polar phase's mean static permittivity", "methods_and_checks": ["DFT, for one domain at 0 K, from structures that the learned potential PET-MAD proposed. Each functional has its own relaxations. Against measurements, the static permittivity of stress-free cells in r²SCAN+rVV10 had errors of −31 to +145% (8 values) in HfO2 and its alloys and −11 to +27% (6 values) in ZrO2 and its alloys."], "members": [{"member": "in quasi-random arrangement 1", "r²SCAN+rVV10": 22.9, "r²SCAN": 23.6, "PBEsol": 24.2, "LDA": 22.7, "HSE06": 22.7}, {"member": "filling adjacent cation planes in turn, normal to the polar phase's a axis", "r²SCAN+rVV10": 22.9, "r²SCAN": 23.6, "PBEsol": 24.2, "LDA": 22.7, "HSE06": 22.7}, {"member": "filling adjacent cation planes in turn, normal to the polar phase's b axis", "r²SCAN+rVV10": 22.9, "r²SCAN": 23.7, "PBEsol": 24.3, "LDA": 22.8, "HSE06": 22.7}, {"member": "filling adjacent cation planes in turn, normal to the polar phase's c axis", "r²SCAN+rVV10": 22.9, "r²SCAN": 23.6, "PBEsol": 24.2, "LDA": 22.7, "HSE06": 22.6}], "agreement": {"margin": 0.2, "all methods": {"on_each_member's_sign": {"agree": 4, "disagree": 0}, "on_each_pair's_order": {"agree": 0, "disagree": 0, "too_close_to_tell": 6}}, "r²SCAN against r²SCAN+rVV10": {"on_each_member's_sign": {"agree": 4, "disagree": 0}, "on_each_pair's_order": {"agree": 0, "disagree": 0, "too_close_to_tell": 6}, "mean_difference": 0.725, "mean_absolute_difference_as_percent_of_the_mean_size": 3.2, "mean_absolute_difference_in_changes_between_members_as_percent_of_their_mean_size": null}, "PBEsol against r²SCAN+rVV10": {"on_each_member's_sign": {"agree": 4, "disagree": 0}, "on_each_pair's_order": {"agree": 0, "disagree": 0, "too_close_to_tell": 6}, "mean_difference": 1.33, "mean_absolute_difference_as_percent_of_the_mean_size": 5.8, "mean_absolute_difference_in_changes_between_members_as_percent_of_their_mean_size": null}, "LDA against r²SCAN+rVV10": {"on_each_member's_sign": {"agree": 4, "disagree": 0}, "on_each_pair's_order": {"agree": 0, "disagree": 0, "too_close_to_tell": 6}, "mean_difference": -0.175, "mean_absolute_difference_as_percent_of_the_mean_size": 0.8, "mean_absolute_difference_in_changes_between_members_as_percent_of_their_mean_size": null}, "HSE06 against r²SCAN+rVV10": {"on_each_member's_sign": {"agree": 4, "disagree": 0}, "on_each_pair's_order": {"agree": 0, "disagree": 0, "too_close_to_tell": 6}, "mean_difference": -0.225, "mean_absolute_difference_as_percent_of_the_mean_size": 1.0, "mean_absolute_difference_in_changes_between_members_as_percent_of_their_mean_size": null}}}, {"quantity": "the polar phase's e33, in C/m²", "methods_and_checks": ["DFT, for one domain at 0 K, from structures that the learned potential PET-MAD proposed. Each functional has its own relaxations. Signs are for an axis along the polarisation, as counted from the fluorite structure. This quantity wasn't checked against measurements in HfO2 or ZrO2."], "members": [{"member": "in quasi-random arrangement 1", "r²SCAN+rVV10": -1.52, "r²SCAN": -1.37, "PBEsol": -1.44, "LDA": -1.61, "HSE06": -1.35}, {"member": "filling adjacent cation planes in turn, normal to the polar phase's a axis", "r²SCAN+rVV10": -1.53, "r²SCAN": -1.39, "PBEsol": -1.45, "LDA": -1.63, "HSE06": -1.36}, {"member": "filling adjacent cation planes in turn, normal to the polar phase's b axis", "r²SCAN+rVV10": -1.53, "r²SCAN": -1.38, "PBEsol": -1.45, "LDA": -1.62, "HSE06": -1.35}, {"member": "filling adjacent cation planes in turn, normal to the polar phase's c axis", "r²SCAN+rVV10": -1.51, "r²SCAN": -1.37, "PBEsol": -1.44, "LDA": -1.6, "HSE06": -1.35}], "agreement": {"margin": 0.015, "all methods": {"on_each_member's_sign": {"agree": 4, "disagree": 0}, "on_each_pair's_order": {"agree": 0, "disagree": 0, "too_close_to_tell": 6}}, "r²SCAN against r²SCAN+rVV10": {"on_each_member's_sign": {"agree": 4, "disagree": 0}, "on_each_pair's_order": {"agree": 1, "disagree": 0, "too_close_to_tell": 5}, "mean_difference": 0.145, "mean_absolute_difference_as_percent_of_the_mean_size": 9.5, "mean_absolute_difference_in_changes_between_members_as_percent_of_their_mean_size": null}, "PBEsol against r²SCAN+rVV10": {"on_each_member's_sign": {"agree": 4, "disagree": 0}, "on_each_pair's_order": {"agree": 0, "disagree": 0, "too_close_to_tell": 6}, "mean_difference": 0.0775, "mean_absolute_difference_as_percent_of_the_mean_size": 5.1, "mean_absolute_difference_in_changes_between_members_as_percent_of_their_mean_size": null}, "LDA against r²SCAN+rVV10": {"on_each_member's_sign": {"agree": 4, "disagree": 0}, "on_each_pair's_order": {"agree": 2, "disagree": 0, "too_close_to_tell": 4}, "mean_difference": -0.0925, "mean_absolute_difference_as_percent_of_the_mean_size": 6.1, "mean_absolute_difference_in_changes_between_members_as_percent_of_their_mean_size": null}, "HSE06 against r²SCAN+rVV10": {"on_each_member's_sign": {"agree": 4, "disagree": 0}, "on_each_pair's_order": {"agree": 0, "disagree": 0, "too_close_to_tell": 6}, "mean_difference": 0.17, "mean_absolute_difference_as_percent_of_the_mean_size": 11.2, "mean_absolute_difference_in_changes_between_members_as_percent_of_their_mean_size": null}}}, {"quantity": "the polar phase's d33 with its plane clamped, in pm/V", "methods_and_checks": ["DFT, for one domain at 0 K, from structures that the learned potential PET-MAD proposed. Each functional has its own relaxations. Signs are for an axis along the polarisation, as counted from the fluorite structure. This quantity wasn't checked against measurements in HfO2 or ZrO2."], "members": [{"member": "in quasi-random arrangement 1", "r²SCAN+rVV10": -3.89, "r²SCAN": -3.48, "PBEsol": -3.82, "LDA": -4.16, "HSE06": -3.32}, {"member": "filling adjacent cation planes in turn, normal to the polar phase's a axis", "r²SCAN+rVV10": -3.93, "r²SCAN": -3.51, "PBEsol": -3.85, "LDA": -4.2, "HSE06": -3.33}, {"member": "filling adjacent cation planes in turn, normal to the polar phase's b axis", "r²SCAN+rVV10": -3.91, "r²SCAN": -3.5, "PBEsol": -3.83, "LDA": -4.18, "HSE06": -3.32}, {"member": "filling adjacent cation planes in turn, normal to the polar phase's c axis", "r²SCAN+rVV10": -3.86, "r²SCAN": -3.46, "PBEsol": -3.81, "LDA": -4.13, "HSE06": -3.31}], "agreement": {"margin": 0.05, "all methods": {"on_each_member's_sign": {"agree": 4, "disagree": 0}, "on_each_pair's_order": {"agree": 0, "disagree": 0, "too_close_to_tell": 6}}, "r²SCAN against r²SCAN+rVV10": {"on_each_member's_sign": {"agree": 4, "disagree": 0}, "on_each_pair's_order": {"agree": 0, "disagree": 0, "too_close_to_tell": 6}, "mean_difference": 0.41, "mean_absolute_difference_as_percent_of_the_mean_size": 10.5, "mean_absolute_difference_in_changes_between_members_as_percent_of_their_mean_size": null}, "PBEsol against r²SCAN+rVV10": {"on_each_member's_sign": {"agree": 4, "disagree": 0}, "on_each_pair's_order": {"agree": 0, "disagree": 0, "too_close_to_tell": 6}, "mean_difference": 0.07, "mean_absolute_difference_as_percent_of_the_mean_size": 1.8, "mean_absolute_difference_in_changes_between_members_as_percent_of_their_mean_size": null}, "LDA against r²SCAN+rVV10": {"on_each_member's_sign": {"agree": 4, "disagree": 0}, "on_each_pair's_order": {"agree": 1, "disagree": 0, "too_close_to_tell": 5}, "mean_difference": -0.27, "mean_absolute_difference_as_percent_of_the_mean_size": 6.9, "mean_absolute_difference_in_changes_between_members_as_percent_of_their_mean_size": null}, "HSE06 against r²SCAN+rVV10": {"on_each_member's_sign": {"agree": 4, "disagree": 0}, "on_each_pair's_order": {"agree": 0, "disagree": 0, "too_close_to_tell": 6}, "mean_difference": 0.578, "mean_absolute_difference_as_percent_of_the_mean_size": 14.8, "mean_absolute_difference_in_changes_between_members_as_percent_of_their_mean_size": null}}}, {"quantity": "the tetragonal phase's mean static permittivity", "methods_and_checks": ["DFT, for one domain at 0 K, from structures that the learned potential PET-MAD proposed. Each functional has its own relaxations. Against measurements, the static permittivity of stress-free cells in r²SCAN+rVV10 had errors of −31 to +145% (8 values) in HfO2 and its alloys and −11 to +27% (6 values) in ZrO2 and its alloys."], "members": [{"member": "in quasi-random arrangement 1", "r²SCAN+rVV10": 60.3, "r²SCAN": 78.0, "PBEsol": 63.5, "LDA": 46.2, "HSE06": 63.0}, {"member": "filling adjacent cation planes in turn, normal to the polar phase's a axis", "r²SCAN+rVV10": 67.6, "r²SCAN": 105.2, "PBEsol": 70.0, "LDA": 48.0, "HSE06": 69.4}, {"member": "filling adjacent cation planes in turn, normal to the polar phase's b axis", "r²SCAN+rVV10": 60.4, "r²SCAN": 77.6, "PBEsol": 63.8, "LDA": 46.6, "HSE06": 63.2}, {"member": "filling adjacent cation planes in turn, normal to the polar phase's c axis", "r²SCAN+rVV10": 60.4, "r²SCAN": 77.5, "PBEsol": 63.8, "LDA": 46.6, "HSE06": 63.2}], "agreement": {"margin": 0.5, "all methods": {"on_each_member's_sign": {"agree": 4, "disagree": 0}, "on_each_pair's_order": {"agree": 3, "disagree": 0, "too_close_to_tell": 3}}, "r²SCAN against r²SCAN+rVV10": {"on_each_member's_sign": {"agree": 4, "disagree": 0}, "on_each_pair's_order": {"agree": 3, "disagree": 0, "too_close_to_tell": 3}, "mean_difference": 22.4, "mean_absolute_difference_as_percent_of_the_mean_size": 36.0, "mean_absolute_difference_in_changes_between_members_as_percent_of_their_mean_size": 283.1}, "PBEsol against r²SCAN+rVV10": {"on_each_member's_sign": {"agree": 4, "disagree": 0}, "on_each_pair's_order": {"agree": 3, "disagree": 0, "too_close_to_tell": 3}, "mean_difference": 3.1, "mean_absolute_difference_as_percent_of_the_mean_size": 5.0, "mean_absolute_difference_in_changes_between_members_as_percent_of_their_mean_size": 14.6}, "LDA against r²SCAN+rVV10": {"on_each_member's_sign": {"agree": 4, "disagree": 0}, "on_each_pair's_order": {"agree": 3, "disagree": 0, "too_close_to_tell": 3}, "mean_difference": -15.3, "mean_absolute_difference_as_percent_of_the_mean_size": 24.6, "mean_absolute_difference_in_changes_between_members_as_percent_of_their_mean_size": 80.8}, "HSE06 against r²SCAN+rVV10": {"on_each_member's_sign": {"agree": 4, "disagree": 0}, "on_each_pair's_order": {"agree": 3, "disagree": 0, "too_close_to_tell": 3}, "mean_difference": 2.53, "mean_absolute_difference_as_percent_of_the_mean_size": 4.1, "mean_absolute_difference_in_changes_between_members_as_percent_of_their_mean_size": 14.2}}}, {"quantity": "the monoclinic phase's mean static permittivity", "methods_and_checks": ["DFT, for one domain at 0 K, from structures that the learned potential PET-MAD proposed. Each functional has its own relaxations. Against measurements, the static permittivity of stress-free cells in r²SCAN+rVV10 had errors of −31 to +145% (8 values) in HfO2 and its alloys and −11 to +27% (6 values) in ZrO2 and its alloys."], "members": [{"member": "in quasi-random arrangement 1", "r²SCAN+rVV10": 18.5, "r²SCAN": 18.8, "PBEsol": 19.4, "LDA": 18.5, "HSE06": 18.1}, {"member": "filling adjacent cation planes in turn, normal to the polar phase's a axis", "r²SCAN+rVV10": 18.5, "r²SCAN": 18.8, "PBEsol": 19.4, "LDA": 18.5, "HSE06": 18.1}, {"member": "filling adjacent cation planes in turn, normal to the polar phase's b axis", "r²SCAN+rVV10": 18.5, "r²SCAN": 18.8, "PBEsol": 19.4, "LDA": 18.5, "HSE06": 18.1}, {"member": "filling adjacent cation planes in turn, normal to the polar phase's c axis", "r²SCAN+rVV10": 18.5, "r²SCAN": 18.8, "PBEsol": 19.4, "LDA": 18.5, "HSE06": 18.1}], "agreement": {"margin": 0.2, "all methods": {"on_each_member's_sign": {"agree": 4, "disagree": 0}, "on_each_pair's_order": {"agree": 0, "disagree": 0, "too_close_to_tell": 6}}, "r²SCAN against r²SCAN+rVV10": {"on_each_member's_sign": {"agree": 4, "disagree": 0}, "on_each_pair's_order": {"agree": 0, "disagree": 0, "too_close_to_tell": 6}, "mean_difference": 0.3, "mean_absolute_difference_as_percent_of_the_mean_size": 1.6, "mean_absolute_difference_in_changes_between_members_as_percent_of_their_mean_size": null}, "PBEsol against r²SCAN+rVV10": {"on_each_member's_sign": {"agree": 4, "disagree": 0}, "on_each_pair's_order": {"agree": 0, "disagree": 0, "too_close_to_tell": 6}, "mean_difference": 0.9, "mean_absolute_difference_as_percent_of_the_mean_size": 4.9, "mean_absolute_difference_in_changes_between_members_as_percent_of_their_mean_size": null}, "LDA against r²SCAN+rVV10": {"on_each_member's_sign": {"agree": 4, "disagree": 0}, "on_each_pair's_order": {"agree": 0, "disagree": 0, "too_close_to_tell": 6}, "mean_difference": 0.0, "mean_absolute_difference_as_percent_of_the_mean_size": 0.0, "mean_absolute_difference_in_changes_between_members_as_percent_of_their_mean_size": null}, "HSE06 against r²SCAN+rVV10": {"on_each_member's_sign": {"agree": 4, "disagree": 0}, "on_each_pair's_order": {"agree": 0, "disagree": 0, "too_close_to_tell": 6}, "mean_difference": -0.4, "mean_absolute_difference_as_percent_of_the_mean_size": 2.2, "mean_absolute_difference_in_changes_between_members_as_percent_of_their_mean_size": null}}}]}